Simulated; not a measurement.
{"formula": "Y3RhPt2In2Sn", "space_group": "Amm2", "property": "electric field gradients and quadrupole couplings", "method": {"name": "r²SCAN", "program": "dft", "known_error": "These runs use's own PAW data, which differ from the ground state's."}, "notes": ["The gradients are for atoms at rest. Vzz is the tensor's principal value of largest size. A coupling is the size of eQVzz/h, for the isotope's tabulated quadrupole moment Q (Stone, IAEA, INDC(NDS)-0833, 2021). A site's number counts its element's sites in the structure's order.", "Spin–orbit coupling is left out, which can move the gradients at and beside Pt, In and Sn. In our tests it moved some heavy elements' by next to nothing, and Bi's in Bi₂Se₃ by over half.", "At Y1, Y2, Rh, In and Sn, a coarser mesh of k-points may change the gradient by up to a quarter, or by 0.04 × 10²¹ V/m² where it is small.", "We haven't compared a gradient at Pt with measurement, so the known error doesn't cover it."], "caution": "Some of these results are doubtful; see the notes after them.", "values": {"sites": {"Y1": {"Vzz_1e21_V_per_m2": 3.25, "asymmetry": 0.1}, "Y2": {"Vzz_1e21_V_per_m2": 2.74, "asymmetry": 0.15}, "Rh": {"Vzz_1e21_V_per_m2": 6.91, "asymmetry": 0.02}, "Pt": {"Vzz_1e21_V_per_m2": 41.9, "asymmetry": 0.06, "Vzz_axis": "along a"}, "In": {"Vzz_1e21_V_per_m2": 2.77, "asymmetry": 0.96, "isotope": "115In", "quadrupole_coupling_size_MHz": 51.8, "highest_NQR_line_MHz": 7.95}, "Sn": {"Vzz_1e21_V_per_m2": -2.84, "asymmetry": 0.24}}}, "structure": {"cell": {"a": 3.796, "b": 13.268, "c": 7.653}, "sites": [["Y", "2a", 0, 0, 0], ["Y", "4d", 0, 0.2037, 0.391], ["Rh", "2a", 0, 0, 0.5855], ["Pt", "4e", 0.5, 0.1664, 0.0952], ["In", "4e", 0.5, 0.1284, 0.7232], ["Sn", "2b", 0.5, 0, 0.337]], "relaxed_in": "r²SCAN", "starting_structure": "a calculated one from the Open Quantum Materials Database"}, "ground_state": {"method": "r²SCAN", "program": "dft", "energy_above_hull_meV_per_atom": 0, "magnetic_order": "none"}, "notes_on_the_results": {"notes": ["By Löwdin's projections in the DFT code, Pt's d orbitals hold 9.04 electrons, and dxy + dx²−y² − (dxz + dyz)/2 − dz² is −0.02, with z along the axis of Vzz. These counts move charge from anions to cations, so they compare only between sites with like neighbours, and to about 0.03 electron. A positive imbalance makes Vzz more positive, but uneven p orbitals, which aren't counted, often outweigh it.", "The gradient at Pt is what is left of large parts that cancel.", "Where the asymmetry is near 1, Vzz's sign and axis say little."]}, "run_times": {"this_property": ["r²SCAN single point with electric field gradients (9 atoms, 2,048 k-points): 3.3 min on 4 vCPUs (Intel Xeon).", "r²SCAN single point with electric field gradients on a coarser k-mesh as a check (9 atoms, 1,040 k-points): 2.3 min on 4 vCPUs (Intel Xeon).", "r²SCAN single point (9 atoms, 480 k-points): 64 s on 4 vCPUs (AMD EPYC).", "Together these used 27 vCPU-minutes."]}}